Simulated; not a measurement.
{"formula": "LiBr", "space_group": "Fm-3m", "property": "the elastic constants, and the bulk, shear and Young's moduli", "method": {"name": "small strains, starting from the crystal as relaxed in rVV10", "program": "VASP 6.6.1", "run_in": "rVV10", "as_run": ["VASP strained the relaxed crystal, in rVV10."], "in_general": "The cell is strained slightly along each independent direction, its atoms are relaxed, and the elastic constants are read from the stresses, in the ground state's own method and magnetic order. The moduli are Hill's means for a dense polycrystal at 0 K. They say how a perfect crystal gives at first, and nothing of when it yields or breaks. Our DFT code, VASP or ABINIT gives the forces and stresses, and our own scripts fit the constants to them. Outside our DFT code they also relax the atoms, and they correct VASP's stress for its cutoff."}, "notes": ["VASP strained the relaxed crystal, in rVV10."], "structure": {"cell": {"a": 5.485}, "sites": [["Li", "4a", 0, 0, 0], ["Br", "4b", 0.5, 0.5, 0.5]], "relaxed_in": "rVV10", "starting_structure": "a measured one from the Crystallography Open Database"}, "values": {"bulk_modulus_in_GPa": 29, "shear_modulus_in_GPa": 18, "Young's_modulus_in_GPa": 44}, "notes_on_the_results": {"notes": ["Elastic constants in GPa (atoms relaxed under strains of about 1%): C₁₁ = 48.9, C₁₂ = 19.2, C₄₄ = 20.0.", "A polycrystal, by Hill's mean: bulk modulus 29.1 GPa, shear modulus 17.8 GPa, Young's modulus 44.3 GPa, Poisson's ratio 0.25."]}, "run_times": {"this_calculation": ["The learned potential PET-OMat, finite-difference Hessian to precondition DFT's relaxation, 2 runs (2 atoms): 1 s each on 4 vCPUs (AMD EPYC).", "VASP, rVV10 relaxation in a fixed cell for the elastic constants, 2 runs (2 atoms, 432 k-points, 1 step): 12 to 18 s each on 16 vCPUs (AMD EPYC).", "Together these used 8.1 vCPU-minutes."]}}